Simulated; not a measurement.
{"formula": "MgSiO3", "space_group": "C2/c", "property": "point defect", "of": {"defect": "interstitial H"}, "method": {"name": "DD-RSH-CAM supercell at one k-point, with the atoms held where r²SCAN left them after a search in PBEsol, and corrected for its size", "program": "VASP 6.6.1, with our DFT code for the band gap and the permittivities, and pydefect 0.10.1 for the correction", "known_error": "Hydrogen's levels were 0.13 eV from measured ones on average in eight semiconductors, though in wide gaps it came out deep where a shallow state is also seen."}, "notes": ["Charges from +1 to −1 were calculated, in a supercell of 80 atoms whose images lie 9.6 Å apart. There, at one mean-value k-point, away from Γ, VASP relaxed eleven defect structures with PBEsol, and then, with r²SCAN, the best at each charge that the defect held. A relaxation stops, often at its first step in the second functional, once it is predicted to gain under 4 meV more in the first or 8 meV in the second, and that gain is counted. One that runs out of steps may have up to 50 meV left. The size correction (after Kumagai and Oba) uses a static permittivity of 6.1 to 8.3 by axis.", "Only its likeliest places were calculated, so a lower one may have been missed. Only the nearest neighbours are listed, so longer bonds may be left out.", "In our tests on nine oxides of Zn, Cd or main-group metals, DD-RSH-CAM's gap was always wider than the measured one, by 0.7 eV on average. So this gap may be too wide, and levels may lie nearer one edge or both than is given.", "The remaining notes are on the crystal's structure and ground state.", "A real form can lie above another if it is made at high pressure or temperature. DFT can also misrank two forms, as r²SCAN puts rutile above anatase, and hcp Co above bcc.", "The gap in r²SCAN is typically 20 to 30% too narrow, by our tests."], "caution": "Some of these results are doubtful; see the notes after them.", "structure": {"cell": {"a": 9.39, "b": 8.818, "c": 4.993, "beta": 102.45}, "sites": [["Mg", "4e", 0, 0.0958, 0.25], ["Mg", "4e", 0, 0.7286, 0.25], ["Si", "8f", 0.2017, 0.4095, 0.2853], ["O", "8f", 0.1211, 0.2656, 0.1322], ["O", "8f", 0.1218, 0.0916, 0.6408], ["O", "8f", 0.1469, 0.4419, 0.5785]], "relaxed_in": "r²SCAN", "starting_structure": "a calculated one from the Materials Project"}, "values": {"host_band_gap_eV": 8.99, "stable_charges": null, "transition_levels": [{"charges": "+1/-1", "above_valence_band_eV": null, "below_conduction_band_eV": null}]}, "ground_state": {"method": "r²SCAN", "program": "our DFT code", "energy_above_hull_meV_per_atom": 9, "magnetic_order": "none"}, "notes_on_the_results": {"notes": ["VASP then ran DD-RSH-CAM on two of the defect's structures and on the perfect cell, with the atoms held. Those are the states that were stable in r²SCAN or might become so, and the hybrid hasn't tested any other charge. The valence-band top is the perfect cell's highest level, moved by r²SCAN's step from its k-point to the true top, and the gap of 9.0 eV is DD-RSH-CAM's by our DFT code. DD-RSH-CAM's share of exact exchange falls from 100% at short range to 36% at long range, which is the inverse of the crystal's electronic permittivity, and is half way between at 0.3 Å.", "As the Fermi level rises through the gap, the defect's charge seems to go from +1 to −1. (+1/−1) isn't settled: at a charge of 0, the search for a trapped electron found only one that has at most a quarter of its orbital on any one atom, and whose depth this method can't give. Such a carrier can still be a small polaron that one atom shares with its neighbours. By r²SCAN or r²SCAN+rVV10, with the self-interaction taken out, most that we examined had over two thirds of their orbital on seven atoms. Whatever that state's energy, the charges +1 and −1 cross 6.28 eV above the valence-band top and 2.71 eV below the conduction-band bottom, so the donor level is at least that deep. The charge of −1 may not be stable at all, since the state at a charge of 0 may lie lower.", "Counting from the valence-band top, the study from r²SCAN's energies, in HSE06's gap of 6.6 eV, has (+1/−1) unsettled at 4.52 eV.", "At a charge of +1, it has 1 O at 1.07 Å. At a charge of −1, it has 2 Si at 1.57 Å.", "The remaining notes are on the crystal's structure and ground state.", "The crystal lies 9 meV per atom above another structure of this formula, a measured one (COD 1548551) in space group P2_1/c."]}, "run_times": {"this_property": ["Our DFT code, r²SCAN DFPT permittivity and Born charges with their ground state (20 atoms, 48 k-points, further k-points of its own for the field's response): 8 s on 16 vCPUs (AMD EPYC).", "Our DFT code, RPA@r²SCAN dielectric matrix at one q-point with its ground state (20 atoms, 2 k-points, 842 empty bands, 150 eV screening cutoff): 16 s on 16 vCPUs (AMD EPYC).", "Our DFT code, DD-RSH-CAM single point (20 atoms, 36 k-points): 36 s on 16 vCPUs (AMD EPYC).", "Our DFT code, DD-RSH-CAM's screened stand-in single point with band energies (20 atoms, 36 k-points, bands at 1 k-point): 83 s on 16 vCPUs (AMD EPYC).", "Our DFT code, r²SCAN single point (20 atoms, 48 k-points): 9 s on 4 vCPUs (AMD EPYC).", "Our DFT code, HSE06 single point with band energies (20 atoms, 36 k-points, bands at 1 k-point): 38 s on 16 vCPUs (AMD EPYC).", "Our DFT code, r²SCAN single point with band energies (20 atoms, 90 k-points, bands at 4 k-points): 12 s on 4 vCPUs (AMD EPYC).", "Our DFT code, r²SCAN DFPT Γ-point phonons, permittivity and Born charges with their ground state (20 atoms, 48 k-points, further k-points of its own for the field's response): 43 s on 16 vCPUs (AMD EPYC).", "pydefect, finite-size charge corrections, 17 runs: 2 to 4 s each on 4 vCPUs (AMD EPYC), summing to 53 s.", "Its runs, timed or not, include those on the perfect crystal, and the semilocal search for the defect's structures."]}}